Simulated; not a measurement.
{"formula": "La4MgCo", "space_group": "F-43m", "property": "surface energy and work function", "of": {"face": "(1 1 1)", "terminations": ["Mg3Co, with 3 La at 0.16 Å beneath it as cut", "3 La, with 3 La at 1.05 Å and La at 1.29 Å beneath it as cut"]}, "method": {"name": "r²SCAN on a slab", "program": "dft", "known_error": "In our r²SCAN tests, work functions were 0.2 eV too low on average and up to 0.7 (37 faces of 16 crystals), and five elements' mean surface energies within 21% of measurement; compounds' are untested."}, "notes": ["The slab has no spin, so any moment that Co would take up at the face is left out.", "The surface stress is rough: in our test on one face of a metal, it went from 0.8 to 1.9 N/m with the mesh and the thickness.", "The cut breaks 17.2 La–La (3.75 to 3.84 Å), 13.8 La–Mg (3.47 to 3.68 Å) and 3.4 La–Co (2.89 Å) bonds per nm², for the two new faces together.", "The slab's two sides differ, so its energy and stress are their means, and any pair of numbers is in the order of the terminations.", "The slab is bare and stoichiometric. A learned potential (PET-OMat) chose its cut and starting positions, from which r²SCAN relaxed it, with its middle held. A reconstruction may have been missed, and no other thickness was tried.", "The remaining notes are on the crystal's structure and ground state.", "r²SCAN puts the magnetic metals Cr, Fe and Co too low in energy beside many of their compounds, so one that has been made can seem unstable, most of all where that element is among its competing phases."], "caution": "Some of these results are doubtful; see the notes after them.", "structure": {"cell": {"a": 14.185}, "sites": [["La", "16e", 0.0933, 0.0933, 0.0933], ["La", "24f", 0.3089, 0, 0], ["La", "24g", 0.5624, 0.25, 0.25], ["Mg", "16e", 0.3275, 0.3275, 0.3275], ["Co", "16e", 0.8898, 0.8898, 0.8898]], "relaxed_in": "r²SCAN", "starting_structure": "a calculated one from the Materials Project", "slab": {"atoms": 48, "thickness_A": 16.4, "surface_cell": {"a": 10.03, "b": 10.03, "gamma": 120.0}}}, "values": {"mean_surface_energy_J_per_m2": 0.81, "work_function_eV": [2.74, 2.96], "mean_tensile_surface_stress_averaged_over_directions_N_per_m": 0.3, "outer_atoms_move_out_from_slab_middle_A": [{"Co": -0.57, "Mg": 0.0}, {"La": -0.38}]}, "ground_state": {"method": "r²SCAN", "program": "dft", "energy_above_hull_meV_per_atom": 19, "magnetic_order": "none"}, "notes_on_the_results": {"notes": ["Relaxing forms new La–Co bonds of 2.68 Å in place of severed ones.", "It moves La atoms by up to 1.2 Å, so the values are of a face that has rearranged, and may no longer end as it was cut.", "Another cut of this face gives 0.75 J/m², as the mean of its two sides."]}, "run_times": {"this_property": ["The learned potential PET-OMat, first guess at the structure, which DFT may not use (24 atoms): 8 s on 4 vCPUs (AMD EPYC).", "The learned potential PET-OMat, screening and relaxations of candidate slabs, 3 runs (at most 112 atoms): from 53 s (1 face) to 3.9 min (8 faces) on 16 vCPUs, summing to 6.3 min.", "r²SCAN relaxation in a fixed cell, 6 runs (cell with vacuum): from 2.2 min (48 atoms, 16 k-points, 6 steps) to 15 min (96 atoms, 8 k-points, 9 steps) on 16 vCPUs (Intel Xeon), summing to 49 min.", "r²SCAN single point, 10 runs: from 2.4 min (48 atoms, 36 k-points, cell with vacuum) to 10 min (48 atoms, 180 k-points) on 16 vCPUs, summing to 57 min.", "Together these used 30 vCPU-hours.", "These runs were for 6 cuts of its faces together."]}}